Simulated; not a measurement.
{"property": "core-level binding energies and their shifts (XPS)", "surface": "α-cristobalite SiO₂(101) with 4.9 single silanols per nm²", "species": "What this step leaves on the surface.", "step": "Ligand's substitution by a radical, on α-cristobalite SiO₂(101) with 4.9 single silanols per nm²: first SiH₂(NHtBu)₂ binds at O–H and loses NHtBu as tBuNH₂; and in this step the radical OH replaces the grafted group's H, which leaves as a radical", "equation": "O–SiH₂(NHtBu)* + OH → O–SiH(NHtBu)(OH)* + H", "notation": "A star marks what is bound to the surface. The atoms before a grafted atom count the surface's hydrogens that its ligands have taken, and it may be bonded to more. NHtBu is tert-butylamido.", "molecules": ["SiH₂(NHtBu)₂, bis(tert-butylamino)silane (BTBAS)", "OH, hydroxyl radical"], "structure_from": "r²SCAN+rVV10 in our DFT code relaxed it, after a search with a learned potential. In that functional the step's energy is -1.94 eV, where a negative one is downhill. That doesn't show that the step occurs, and the product may have lower forms.", "series": ["Core levels after a step on α-cristobalite SiO₂(101) with 4.9 single silanols per nm²: first SiH₂(NHtBu)₂ binds at O–H and loses NHtBu as tBuNH₂; and in this step the radical OH replaces the grafted group's L, which leaves as a radical, changing which ligand L reacts", "Core levels after a step on α-cristobalite SiO₂(101) with 4.9 single silanols per nm²: first SiH₂(NHtBu)₂ binds at O–H and loses NHtBu as tBuNH₂; and in this step the radical R replaces the grafted group's H, which leaves as a radical, changing the radical R"], "slab": "The slab was cut from the bulk crystal, with two sheets of tetrahedra. Its lowest layers are held at the bulk's places, and their cut bonds are capped with H. Its top was annealed with the learned potential PET-MAD-S 1.6, and r²SCAN+rVV10 then chose among several forms. Here its cell has 65 O, 33 Si, 27 H, 4 C and N in all, on 1.63 nm², which makes 0.61 of the added species per nm².", "definition": "A binding energy is the energy that takes one electron out of that atom's core shell, with the other electrons relaxed and the nuclei held, as in the main line of an X-ray photoelectron spectrum (XPS). It counts from the clean face's vacuum level, with the substrate's own lines held where they are on the clean face, as spectra are aligned in practice. A measured spectrum counts from the sample's Fermi level, and so lies several eV lower, so it's the distances between the lines here, the substrate's included, that compare with one. A shift is this line less the other, so that a positive one is a higher binding energy. Its initial-state part is the change in the depth of the shell's Kohn–Sham level without a hole, and its final-state part is the rest, which is negative where the hole is better screened. Satellites, multiplets and vibrations are left out.", "method": "Plane-wave PAW DFT in VASP 6.6.1, in r²SCAN, HSE06 and PBEsol, all on that one structure, with a cutoff of 450 eV, real-space projectors, Gaussian smearing of 0.05 eV, the Γ point, and the Coulomb kernel cut off across the vacuum. The PAW files are O, Si_GW, H, C and N_GW. Each energy is the difference of two self-consistent total energies, with and without the hole (ΔSCF). The hole is spherical and has no spin, and the rest of the core is frozen. The runs have no spin. The electron leaves the slab. Our own classical correction turns the thin slab, with a hole in every cell, into a thick solid with one hole. It treats the hole as a charge in a layered dielectric (after Komsa and Pasquarello, Phys. Rev. Lett. 110, 095505, 2013), whose permittivity is the slab's own answer to a field in r²SCAN. With a hole the bands' fillings are held, with few or no empty bands, so VASP's warnings of too few bands and of their order are expected. The energy is minimised until a step gains under 3 meV, or for at most 16 steps (twice, if those still gain over 30), in PBEsol from the ground state's orbitals, and then in each other functional from the last one's. That aims at the state which grows out of the ground state, though where the hole pulls an empty level down, electrons can drift into it. Charges are Bader's, from critic2, and count the hole's own. They're only a rough guide to a shift, since a hole makes its atom's basin swell, and the border between two atoms of one element moves easily. So a species' gain of Bader electrons overstates what the hole draws from the slab, most of all where its atom is bonded to the surface. A bond here is a distance within about 0.4 Å of the sum of two covalent radii. For H that is 0.3 Å, so a line's fragment may be named without an H that bridges to the surface.", "scale": "The calculation gives only differences, so each functional is made to match one measured line of each element, which no shift depends on: Si 2p3/2 at 107.1 eV in SiH4 gas (our estimate from the 107.3 eV that Ozaki et al., 2016 give for Si 2p, which we take for the doublet's centre); O 1s at 539.9 eV in H2O gas (as given by Ozaki et al., 2016); N 1s at 405.52 eV in NH3 gas (as given by Jana and Herbert, 2023); C 1s at 290.84 eV in CH4 gas (as given by Wang and Chong, 2025).", "known_errors": "Our lab check was on OH, water and small molecules on oxides, half of them on TiO₂. r²SCAN missed 14 measured shifts between two lines of one element in one sample by 0.30 eV on average, or 11% of their mean size (HSE06 by 0.31 eV and PBEsol by 0.29 eV), and by 1.1 at most, and had the right sign in 14 of the 14 of 0.2 eV or more. It missed 4 distances between lines of unlike elements by 0.34 eV on average, or 0.16% (HSE06 by 0.26 eV and PBEsol by 0.53 eV), and by 0.5 at most. That met our own marks. It had no case like this one, with such a species on this sort of substrate, so these values' errors may be larger. On the molecules by which we chose the PAW files, r²SCAN's shifts differed on average from those of all-electron PySCF, whose whole core relaxes, by 0.18 eV for Si (7%; 6 molecules; 0.11 eV in the final-state part alone), 0.03 eV for O (2%; 8 molecules; 0.05 eV in the final-state part alone), 0.04 eV for N (1%; 8 molecules; 0.02 eV in the final-state part alone) and 0.05 eV for C (1%; 10 molecules; 0.03 eV in the final-state part alone). In tests on a few insulators and semiconductors, a line moved by 0.03 eV on average and 0.16 at most with the holes twice as far apart, at the same coverage (21 holes, in PBEsol); by 0.03 eV on average and 0.10 at most with a thicker slab (9 holes, in PBEsol); by 0.01 eV on average and 0.08 at most with a finer k-mesh (15 holes, in PBEsol); by 0.03 eV on average and 0.13 at most with a cutoff of 600 eV and exact projectors (9 holes, in r²SCAN). Between our thin slabs of one compound, the distance of the substrate's own lines from each other varies by up to about 0.4 eV (0.7 in SrTiO₃). No shift of a surface species from a free molecule was checked against measurements, and such a one also has the error of the face's vacuum level. The lines are for this coverage, and include the field of the species in the other cells. In three PBEsol tests outside metals, a quarter of the coverage moved a line by 0.14 to 0.37 eV, or 14 to 27% of the species' change to the vacuum level. A line also depends on its structure: bonds 0.02 Å shorter moved one molecule's Hf 4f by 0.22 eV.", "doubts_on_the_structure": ["Each line's atom is described by its bonds in the structure that was used."], "substrate": {"about": "Its own lines are of a hole on one atom near the clean slab's middle, which is only 4 Å under its outermost atoms, moved by their initial-state shifts to the mean of that element's atoms there.", "binding_energy_eV": {"Si 2p3/2": {"r²SCAN": 108.64, "HSE06": 108.69, "PBEsol": 108.4}, "O 1s": {"r²SCAN": 537.97, "HSE06": 537.95, "PBEsol": 537.94}}, "electronic_permittivity_in_the_slab's_middle_in_r²SCAN": 2.2, "change_of_the_vacuum_level_from_the_clean_face's_in_r²SCAN_eV": -0.35}, "lines": [{"line": "Si 2p3/2", "atom": "Si1", "which_is": "Si in C4H12NOSi, bonded to H, O and N, and to O of the surface", "atoms_like_it_with_itself": 1, "bond_lengths_ang": {"H": [1.47], "O": [1.64], "N": [1.74], "surface O": [1.63]}, "height_over_the_clean_face's_outermost_heavy_atom_ang": 1.4, "binding_energy_eV": {"r²SCAN": 107.69, "HSE06": 107.74, "PBEsol": 107.54}, "shifts": [{"from": "the substrate's own line", "eV": {"r²SCAN": -0.96, "HSE06": -0.95, "PBEsol": -0.86}, "initial-state_part_in_r²SCAN_eV": -0.89, "final-state_part_in_r²SCAN_eV": -0.07}, {"from": "free SiH2(NHtBu)2's Si bonded to 2 H and 2 N", "eV": {"r²SCAN": 1.42, "HSE06": 1.43, "PBEsol": 1.33}, "initial-state_part_in_r²SCAN_eV": 1.74, "final-state_part_in_r²SCAN_eV": -0.32}], "in_r²SCAN": {"bader_charge_without_and_with_the_hole_e": [3.04, 2.94], "species'_gain_of_bader_electrons_with_the_hole": 0.24, "correction_for_the_hole's_images_already_included_eV": 2.21}}, {"line": "O 1s", "atom": "O2", "which_is": "O in C4H12NOSi, bonded to H and Si", "atoms_like_it_with_itself": 1, "bond_lengths_ang": {"H": [0.98], "Si": [1.64]}, "hydrogen_bonds": ["accepted from O, 1.99 Å from the H", "donated to O, 1.82 Å from the H"], "height_over_the_clean_face's_outermost_heavy_atom_ang": 1.3, "binding_energy_eV": {"r²SCAN": 538.02, "HSE06": 538.01, "PBEsol": 537.99}, "shifts": [{"from": "the substrate's own line", "eV": {"r²SCAN": 0.05, "HSE06": 0.06, "PBEsol": 0.05}, "initial-state_part_in_r²SCAN_eV": -0.21, "final-state_part_in_r²SCAN_eV": 0.26}, {"from": "free H2O's O bonded to 2 H", "eV": {"r²SCAN": -1.88, "HSE06": -1.89, "PBEsol": -1.91}, "initial-state_part_in_r²SCAN_eV": 0.37, "final-state_part_in_r²SCAN_eV": -2.25}], "in_r²SCAN": {"bader_charge_without_and_with_the_hole_e": [-1.49, -0.86], "species'_gain_of_bader_electrons_with_the_hole": 0.13, "correction_for_the_hole's_images_already_included_eV": 2.19}}, {"line": "N 1s", "atom": "N3", "which_is": "N in C4H12NOSi, bonded to H, C and Si", "atoms_like_it_with_itself": 1, "bond_lengths_ang": {"H": [1.02], "C": [1.49], "Si": [1.74]}, "hydrogen_bonds": ["accepted from O, 1.70 Å from the H", "donated to O, 2.16 Å from the H"], "height_over_the_clean_face's_outermost_heavy_atom_ang": 1.3, "binding_energy_eV": {"r²SCAN": 404.01, "HSE06": 404.05, "PBEsol": 404.1}, "shifts": [{"from": "free SiH2(NHtBu)2's N bonded to H, C and Si", "eV": {"r²SCAN": 0.45, "HSE06": 0.49, "PBEsol": 0.44}, "initial-state_part_in_r²SCAN_eV": 1.12, "final-state_part_in_r²SCAN_eV": -0.67}], "in_r²SCAN": {"bader_charge_without_and_with_the_hole_e": [-1.56, -1.38], "species'_gain_of_bader_electrons_with_the_hole": 0.15, "correction_for_the_hole's_images_already_included_eV": 2.23}}, {"line": "C 1s", "atom": "C4", "which_is": "C in C4H12NOSi, bonded to N and 3 C", "atoms_like_it_with_itself": 1, "bond_lengths_ang": {"N": [1.49], "C": [1.53, 1.53, 1.53]}, "height_over_the_clean_face's_outermost_heavy_atom_ang": 2.4, "binding_energy_eV": {"r²SCAN": 291.62, "HSE06": 291.7, "PBEsol": 291.69}, "shifts": [{"from": "free SiH2(NHtBu)2's C bonded to N and 3 C", "eV": {"r²SCAN": 0.21, "HSE06": 0.23, "PBEsol": 0.18}, "initial-state_part_in_r²SCAN_eV": 0.72, "final-state_part_in_r²SCAN_eV": -0.51}], "in_r²SCAN": {"bader_charge_without_and_with_the_hole_e": [0.42, -0.71], "species'_gain_of_bader_electrons_with_the_hole": 0.09, "correction_for_the_hole's_images_already_included_eV": 2.32}}, {"line": "C 1s", "atom": "C5", "which_is": "C in C4H12NOSi, bonded to 3 H and C", "atoms_like_it_with_itself": 3, "bond_lengths_ang": {"H": [1.09, 1.09, 1.09], "C": [1.53]}, "height_over_the_clean_face's_outermost_heavy_atom_ang": 3.3, "binding_energy_eV": {"r²SCAN": 290.27, "HSE06": 290.3, "PBEsol": 290.28}, "shifts": [{"from": "free SiH2(NHtBu)2's C bonded to 3 H and C", "eV": {"r²SCAN": 0.11, "HSE06": 0.13, "PBEsol": 0.1}, "initial-state_part_in_r²SCAN_eV": 0.56, "final-state_part_in_r²SCAN_eV": -0.45}], "in_r²SCAN": {"bader_charge_without_and_with_the_hole_e": [-0.03, -1.08], "species'_gain_of_bader_electrons_with_the_hole": 0.07, "range_of_the_like_atoms'_initial-state_shifts_from_this_one_eV": [-0.07, 0.09], "correction_for_the_hole's_images_already_included_eV": 2.38}}, {"line": "O 1s", "atom": "O6", "which_is": "surface O bonded to Si, and to Si of the species", "atoms_like_it_with_itself": 1, "bond_lengths_ang": {"Si": [1.61], "species Si": [1.63]}, "height_over_the_clean_face's_outermost_heavy_atom_ang": 0.1, "binding_energy_eV": {"r²SCAN": 537.86, "HSE06": 537.83, "PBEsol": 537.86}, "shifts": [{"from": "the substrate's own line", "eV": {"r²SCAN": -0.12, "HSE06": -0.12, "PBEsol": -0.08}, "initial-state_part_in_r²SCAN_eV": -0.15, "final-state_part_in_r²SCAN_eV": 0.03}], "in_r²SCAN": {"bader_charge_without_and_with_the_hole_e": [-1.62, -0.9], "correction_for_the_hole's_images_already_included_eV": 2.11}}], "agreement_of_the_functionals": {"shifts_whose_sign_they_agree_on": 5, "shifts_whose_sign_they_disagree_on": 0, "other_shifts_within_0.1_eV_of_zero_in_one_or_more": 3, "their_mean_span": "0.05 eV, or 8% of the shifts' mean size"}, "clean_face's_top_atoms'_binding_energies_in_r²SCAN_eV": ["O bonded to H and Si, 0.3 Å deep: 538.52", "Si bonded to 4 O, 1.4 Å deep: 108.74", "O bonded to 2 Si, 1.3 Å deep: 538.13", "Si bonded to 4 O, 1.8 Å deep: 108.64", "O bonded to 2 Si, 1.9 Å deep: 538.04", "Si bonded to 4 O, 2.3 Å deep: 108.73", "O bonded to 2 Si, 2.9 Å deep: 537.98", "Si bonded to 4 O, 2.9 Å deep: 108.63"], "structure": {"about": "In Å, with z along the outward normal. The atoms with lines are numbered, and the rest of the species and the slab's nearest atoms follow.", "cell_ang": [[12.857, 0.0, 0.0], [-2.052, 12.692, 0.0], [0.0, 0.0, 23.0]], "atoms": ["Si1 0.00 0.00 0.00", "O2 -1.23 1.08 -0.13", "N3 -0.65 -1.61 -0.10", "C4 -1.20 -2.40 1.03", "C5 -0.06 -2.95 1.89", "O6 1.02 0.07 -1.27", "H 0.73 0.35 1.23", "C -2.13 -1.52 1.85", "C -1.99 -3.57 0.42", "H -0.45 -3.56 2.70", "H 0.61 -3.56 1.29", "H 0.51 -2.13 2.33", "H -2.94 -1.11 1.24", "H -2.57 -2.09 2.66", "H -1.59 -0.68 2.30", "H -2.39 -4.21 1.21", "H -1.35 -4.17 -0.22", "H -2.83 -3.20 -0.18", "H -0.06 -2.21 -0.68", "H -1.95 0.70 -0.68", "Si 1.21 0.67 -2.75", "H -1.96 -1.18 -1.08", "O -2.66 -0.68 -1.63", "H -2.13 2.72 -0.80", "O 1.22 -3.65 -1.66", "O 2.49 1.66 -2.71", "O -0.12 1.49 -3.15", "H 2.13 -3.50 -1.35", "O 1.41 -0.50 -3.84", "O -2.84 3.17 -1.29", "O -2.98 -4.82 -2.73", "O -1.81 -2.47 -3.33", "Si -2.71 -1.13 -3.18", "O -0.46 -4.65 -3.45", "Si 1.07 -4.24 -3.17", "Si -1.93 -4.04 -3.69", "O -2.13 0.03 -4.15"]}, "run_times": ["the ground state of a slab in VASP, in PBEsol and then r²SCAN and then HSE06, with its answer to a field (130 atoms): 1,232 s on 16 vCPUs (AMD EPYC).", "a core hole of a slab in VASP, in PBEsol and then r²SCAN and then HSE06, 6 runs (130 atoms): 583 to 1,134 s each on 16 vCPUs (Intel Xeon)."]}